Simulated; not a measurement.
{"step": "AlCl2I* → AlCl2* + I*", "face": "Al₃Ta(110)", "about": "Part of a network of reactions for the thermal atomic layer deposition of Al3Ta on itself. The slab was cut from the crystal at rev-vdW-DF2's lattice (a = 3.846, c = 8.550 Å), and is 8.1 Å thick, with its lowest 57% of atoms held and Al outermost. In rev-vdW-DF2 it had the lowest surface energy of 23 endings of 9 low-index faces that aren't polar, each in its smallest cell, at chemical potentials midway between those of the film's equilibria with its two neighbouring solids. In rev-vdW-DF2's tests of this slab with Cl, CO and an adatom, a finer k-mesh than the energies' moved an energy of adsorption by up to 0.01 eV (0.7%), a wider cell (where the site was the same) by 0.01 eV (0.6%), and more held layers by 0.04 eV (2.3%), where the percentages are of those energies' mean size.", "method": "Plane-wave PAW DFT in our DFT code. rev-vdW-DF2 made the structures and vibrations, from starts that learned potentials proposed, and r²SCAN+rVV10, optB88-vdW and RPBE are single points on those structures. optB88-vdW is close kin to rev-vdW-DF2, so their agreement shows little, and RPBE has no dispersion, so it binds large fragments too weakly. A star marks what is adsorbed. Each fragment is alone in its cell on a clean face, where a film that grows is crowded and rough. Energies are electronic, with no zero-point energy unless they say so. The slab is Al66Ta18, with its lowest 48 atoms held, in a cell of 1.40 nm² by 25 Å, with a dipole correction. Its k-mesh is 2×2 shifted for structures and 3×3 for energies, which are extrapolated from a Gaussian smearing of 0.2 eV. Each energy had a search for lower electronic states. rev-vdW-DF2's also tested for a magnet, and the other methods have spin only where it found one. Wavenumbers are with the slab held still, so by the reduced mass the stretch of a bond to one of its atoms is too low, by up to about half where that atom is much the lighter. Reactants and products are each at their lowest found, and apart, from runs that aren't among those timed here. Free molecules and solids were relaxed in rev-vdW-DF2 too, in cells and meshes of their own, and each method has one cutoff for them and the slab. Atoms count as bonded within 1.22 times the sum of their covalent radii plus 0.1 Å, and hollows of different stacking aren't told apart.", "search": "The learned potential PET-MAD began 18 scans and 40 guesses with the bonds half made, and refined the lowest, which it also tried at 24 other places. Another learned potential climbed from 32 copies of the lowest tops. DFT tried 3 of the lowest paths, and a lower one may exist. Moves between sites and conformers are taken to be faster than the step. One calculator jumped between all these structures, which is the likely cause of any warning on its trajectory's energy.", "known_errors": ["Against 15 barriers of small molecules on Ru, Rh, Ir and NiAl, derived from measurements (three are those of functionals that match molecular beams, one of them RPBE), the mean absolute error was 0.41 eV (46% of the mean size) in rev-vdW-DF2, 0.50 (55%) in r²SCAN+rVV10, 0.35 (39%) in optB88-vdW and 0.16 (18%) in RPBE. On average rev-vdW-DF2 put the 7 from the gas 0.56 eV (77%) too low, the 5 splittings on the surface 0.29 eV (31%) too low and the 3 recombinations 0.28 eV (22%) too high. In rev-vdW-DF2, 29 differences between them of over 0.2 eV (0.87 on average) were 58% off, and 86% had the right sign. So rev-vdW-DF2 missed our pass mark (0.2 eV and 25%, with differences under 50% off and 85% right in sign). RPBE met it. Trends between faces are barely tested. No measured case had a halogen, a precursor or a large ligand, or was on Mo or a silicide.", "In all 26 whole reactions that were checked against tabulated enthalpies (of metal halides, carbonyls and RuO₄), all four methods put the way from the gaseous precursor to the film too far uphill, by a mean 1.6 to 1.9 eV a molecule (47% to 57% of the mean size). Their spread doesn't show this error, and how it's shared among the steps is unknown.", "A random 162 steps were searched again on PET-MAD alone, about three times as hard and from another seed. In rev-vdW-DF2 its top was over 0.1 eV lower (about 14% of a typical barrier) in 24, and that much higher in 11. Only 10 of the lower ones were converged saddles that lead to the products, and those were at most 0.5 eV lower.", "As a test of the program alone, VASP made r²SCAN+rVV10 single points on the same structures for 1099 steps of smaller fragments without spin. Its barriers differed from our DFT code's by a mean 0.004 eV (0.6% of their mean size), and by at most 0.03."], "outcome": "The top is a saddle that was converged on DFT's forces, with a negative curvature along its mode. DFT relaxations from its two sides gave the structures before and after it. Those could stop at 0.05 eV/Å, so either may be a shelf and no true minimum.", "top_above_the_reactants_eV": {"rev-vdW-DF2": 0.44, "r²SCAN+rVV10": 0.5, "optB88-vdW": 0.42, "RPBE": 0.34, "range": "0.16 eV, 38% of their mean size (0.08 eV without RPBE)"}, "top_above_the_free_molecule_eV": {"rev-vdW-DF2": -2.0, "r²SCAN+rVV10": -2.05, "optB88-vdW": -2.0, "RPBE": -1.15, "range": "0.90 eV, 50% of their mean size (0.05 eV without RPBE)", "signs": "agree"}, "reaction_energy_eV": {"rev-vdW-DF2": 0.35, "r²SCAN+rVV10": 0.4, "optB88-vdW": 0.36, "RPBE": 0.22, "range": "0.18 eV, 54% of their mean size (0.05 eV without RPBE)", "signs": "agree"}, "rates": {"about": "By transition-state theory, at kT/h over the highest in free energy of the top and the two sides, with no tunnelling, diffusion or count of equivalent paths. Where two fragments meet, a constant is per site, and is to be multiplied by both coverages. The adsorbate's atoms vibrate harmonically on a rigid slab, with imaginary modes and those under 50 cm⁻¹ raised to that, which understates the entropy of what is loosely bound.", "°C": [200, 300, 400], "forward": {"rev-vdW-DF2_zero_point_change_to_the_top_eV": -0.01, "rev-vdW-DF2_prefactor_over_the_top_at_300_°C_per_s": "7.3e+12", "log10_rate_constant_per_s": {"rev-vdW-DF2": [8.3, 9.1, 9.6], "r²SCAN+rVV10": [7.6, 8.5, 9.2], "optB88-vdW": [8.4, 9.2, 9.8], "RPBE": [9.3, 9.9, 10.4], "range": [1.7, 1.4, 1.2], "range_without_RPBE": [0.8, 0.7, 0.6]}}, "backward": {"rev-vdW-DF2_zero_point_change_to_the_top_eV": 0.0, "rev-vdW-DF2_prefactor_over_the_top_at_300_°C_per_s": "1.2e+12", "log10_rate_constant_per_s": {"rev-vdW-DF2": [11.1, 11.3, 11.4], "r²SCAN+rVV10": [11.0, 11.2, 11.3], "optB88-vdW": [11.4, 11.5, 11.6], "RPBE": [10.8, 11.1, 11.2], "range": [0.6, 0.4, 0.4], "range_without_RPBE": [0.4, 0.3, 0.3]}}, "from_the_gas": {"about": "Of an ideal gas that is trapped at every collision, and then either leaves or takes this step, on 15 sites a nm².", "collisions_per_site_and_s_at_10_Pa": [5400.0, 4900.0, 4500.0], "log10_chance_per_collision": {"rev-vdW-DF2": [0.0, 0.0, 0.0], "r²SCAN+rVV10": [0.0, 0.0, 0.0], "optB88-vdW": [0.0, 0.0, 0.0], "RPBE": [0.0, 0.0, 0.0], "range": [0.0, 0.0, 0.0], "range_without_RPBE": [0.0, 0.0, 0.0]}}}, "in_rev-vdW-DF2": {"apart": {"AlCl2I*": "Al to 4 Al and 1 Ta; Cl to 1 Al (×2)", "AlCl2*": "Al to 4 Al and 1 Ta; Cl to 1 Al", "I*": "I to 2 Al"}, "along_the_path": {"before": {"eV_against_the_top_on_the_structures_mesh": -0.32, "parting_Al1–I4_Å": 2.76, "bonded": "Al to 4 Al and 1 Ta; Cl to 1 Al (×2); I to 1 Al"}, "top": {"eV_against_the_top_on_the_structures_mesh": 0.0, "parting_Al1–I4_Å": 4.9, "bonded": "Al to 4 Al and 1 Ta; Cl to 1 Al; I to 1 Al"}, "after": {"eV_against_the_top_on_the_structures_mesh": -0.14, "parting_Al1–I4_Å": 6.04, "bonded": "Al to 4 Al and 1 Ta; Cl to 1 Al; I to 2 Al"}}, "at_the_top": {"bonds_to_the_slab_Å": {"Al1–Ta(s)": [2.61], "Al1–Al(s)": [2.92, 2.93, 2.96, 2.96], "Cl3–Al(s)": [2.6], "I4–Al(s)": [2.61]}, "own_bonds_Å": {"Al1–Cl2": 2.18, "Al1–Cl3": 2.23}, "bader_charge_e": -1.09, "bader_charges_e": {"Al1": 1.28, "Cl2": -0.82, "Cl3": -0.85, "I4": -0.7}, "work_function_eV": {"clean": 4.01, "with_it": 4.67}, "d_band_centre_of_the_bonded_atoms_when_clean_eV": 0.47, "largest_move_of_a_slab_atom_Å": 0.19, "wavenumbers_cm-1": "18i 25 36 51 55 114 119 128 151 200 406 454", "structure_Å": "Al1 0.00 0.00 1.38; Cl2 1.10 1.32 2.72; Cl3 -1.21 -1.45 2.55; I4 4.17 -2.15 2.80; Ta(s) -0.01 0.01 -1.23; Al(s) 1.37 -2.18 -0.07; Al(s) -1.42 2.19 -0.03; Al(s) -1.43 -2.18 0.07; Al(s) 1.39 2.20 0.03; Al(s) 4.06 -2.12 0.19"}}, "notes": ["No barrier was sought between the gas and its adsorbed state."], "run_times": ["a search for a fragment's poses with the learned potential PET-MAD (88 atoms): 472 s on 16 vCPUs (Intel Xeon).", "a search for a step's saddles with the learned potential PET-MAD (88 atoms): 744 s on 16 vCPUs (AMD EPYC).", "rev-vdW-DF2 search for a saddle and its ends in our DFT code, with the learned potential PET-MAD choosing the steps, 2 runs (88 atoms): 398 to 1,290 s each on 16 vCPUs (AMD EPYC).", "rev-vdW-DF2 relaxation of a slab in our DFT code (84 atoms): 35 s on 16 vCPUs (AMD EPYC).", "rev-vdW-DF2 single point on a slab in our DFT code, with a search for lower electronic states, 3 runs (84 to 88 atoms): 18 to 416 s each on 16 vCPUs (AMD EPYC, Intel Xeon).", "r²SCAN+rVV10 single point on a slab in our DFT code, with a search for lower electronic states, 2 runs (84 to 88 atoms): 126 to 141 s each on 16 vCPUs (AMD EPYC).", "optB88-vdW single point on a slab in our DFT code, with a search for lower electronic states, 2 runs (84 to 88 atoms): 29 to 70 s each on 16 vCPUs (AMD EPYC, Intel Xeon).", "RPBE single point on a slab in our DFT code, with a search for lower electronic states, 2 runs (84 to 88 atoms): 28 to 38 s each on 16 vCPUs (AMD EPYC).", "searches for saddles and their ends with a learned potential, and not DFT (88 atoms): 8 s on one shared H100.", "rev-vdW-DF2 force constants of an adsorbate by finite differences in our DFT code (88 atoms): 334 s on 16 vCPUs (AMD EPYC)."]}